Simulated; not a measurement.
{"formula": "Sr3CuZn3", "space_group": "C2/m", "property": "plasma frequency and Fermi velocity", "method": {"name": "r²SCAN", "program": "The DFT code and BoltzTraP2 26.3.1", "known_error": "In our tests on 28 metals, its plasma frequencies missed the measured ones by 13% in the median and were mostly too high, most of all in the magnets Fe and FeSn, at 1.7 and 2.6 times the measured."}, "notes": ["BoltzTraP2 interpolated the bands from 8572 irreducible k-points. The sums over the Fermi surface are at 300 K, without spin–orbit coupling. The plasma frequency is Drude's, unscreened. All electrons are taken to have one mean free path λ, which isn't calculated. Correlations that make electrons heavier are left out."], "structure": {"cell": {"a": 11.6, "b": 4.492, "c": 15.581, "beta": 109.13}, "sites": [["Sr", "4i", 0.0247, 0, 0.3903], ["Sr", "4i", 0.1075, 0, 0.9203], ["Sr", "4i", 0.2505, 0, 0.2386], ["Cu", "4i", 0.2665, 0, 0.6067], ["Zn", "4i", 0.3182, 0, 0.4602], ["Zn", "4i", 0.4085, 0, 0.9209], ["Zn", "4i", 0.4438, 0, 0.7601]], "relaxed_in": "r²SCAN", "starting_structure": "a calculated one from the Alexandria database"}, "values": {"plasma_frequency_eV": 2.92, "rms_fermi_velocity_1e5_m_per_s": 3.55, "resistivity_times_mean_free_path_1e-16_ohm_m2": 23.4, "lowest_plasma_frequency_eV": 2.09, "highest_plasma_frequency_eV": 3.57, "resistivity_times_mean_free_path_along_best_axis_1e-16_ohm_m2": 17.0, "resistivity_times_mean_free_path_along_worst_axis_1e-16_ohm_m2": 40.1}, "ground_state": {"method": "r²SCAN", "program": "dft", "energy_above_hull_meV_per_atom": 24, "magnetic_order": "none"}, "notes_on_the_results": {"notes": ["The plasma frequency is 3.57 eV along b, 2.92 normal to the ab plane and 2.09 along a, with a root mean square of 2.92. On their own k-mesh, these sums have 0.71 states per eV and atom at the Fermi level.", "The resistivity times λ is 17.0 × 10⁻¹⁶ Ω m² along b, 22.5 normal to the ab plane and 40.1 along a, with a harmonic mean of 23.4."]}, "run_times": {"this_property": ["r²SCAN single point with band energies, 18 runs (14 atoms, 120 k-points): from 17 s (bands at 64 k-points) to 90 s (bands at 1,429 k-points) on 16 vCPUs (AMD EPYC), summing to 18 min.", "BoltzTraP2, band interpolation and Boltzmann transport, 4 runs (14 atoms, 9 bands): from 4 s (64 irreducible k-points) to 9 s (1,093 irreducible k-points) on 4 vCPUs (AMD EPYC), summing to 22 s.", "BoltzTraP2, band interpolation and Boltzmann transport, 2 runs (14 atoms, 9 bands): 26 s (3,182 irreducible k-points) and 5.4 min (8,572 irreducible k-points) on 32 vCPUs (AMD EPYC).", "Together these used 8.0 vCPU-hours."]}}